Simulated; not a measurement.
{"formula": "V2PdPt3", "space_group": "Cmmm", "property": "Bader charges", "method": {"name": "r²SCAN, with Bader's analysis of the density", "program": "our DFT code", "known_error": "In our tests on over 100 crystals, our DFT code's and VASP's mean charges of an element differed by 0.01 e in the median, and by about 0.3 e at most, in perchlorates, where our DFT code's match a calculation with all the electrons."}, "notes": ["Sites are numbered by element in the order of the structure's list, and are given only where an element's atoms differ by 0.05 e or more.", "A Bader charge is not an oxidation state: in a salt it's usually smaller, and in an alloy it also counts how the atoms share the space.", "Our own script averages the atoms' charges, and gives any maximum of the density on a bond between two like atoms of a non-metal or metalloid to those atoms.", "Electrons between the atoms, as in an electride, count as an atom's unless the density has a maximum there.", "The values leave out spin–orbit coupling.", "The remaining notes are on the crystal's structure and ground state.", "r²SCAN can give a metal moments that are too large, or that the real one lacks, and can choose the wrong order.", "r²SCAN's large moments on V made several metals' volumes over 5% too large in our tests."], "values": {"mean_charges_e": {"V": 1.25, "Pd": -0.2, "Pt": -0.76}, "charges_of_unlike_sites_e": {"Pt1": -0.62, "Pt2": -0.84}, "mean_basin_volumes_Å3": {"V": 9.7, "Pd": 14.8, "Pt": 17.9}}, "structure": {"cell": {"a": 3.907, "b": 11.633, "c": 3.862}, "sites": [["V", "4i", 0, 0.3311, 0], ["Pd", "2a", 0, 0, 0], ["Pt", "2c", 0.5, 0, 0.5], ["Pt", "4j", 0, 0.1692, 0.5]], "relaxed_in": "r²SCAN", "starting_structure": "a calculated one from the Alexandria database"}, "ground_state": {"method": "r²SCAN", "program": "our DFT code", "energy_above_hull_meV_per_atom": 41, "magnetic_order": "antiferromagnetic"}, "run_times": {"this_property": ["Our DFT code, r²SCAN single point with Bader charges (12 atoms, 486 k-points, spin-polarised): 2.2 min on 16 vCPUs (Intel Xeon)."]}}